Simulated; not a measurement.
{"fragment": "CHOH", "formula": "CH2O", "covered_by": "F*, 8 in the cell, or 7.1 a nm²", "face": "Mo(110)", "about": "Part of a network of reactions for the thermal atomic layer deposition of Mo on itself. The slab was cut from the crystal at rev-vdW-DF2's lattice (a = 3.149 Å), and is 6.7 Å thick, with its lowest 50% of atoms held. In rev-vdW-DF2's tests of this slab with Cl, CO and an adatom, a finer k-mesh than the energies' moved an energy of adsorption by up to 0.03 eV (1.5%), a wider cell (where the site was the same) by 0.02 eV (0.8%), and more held layers by 0.02 eV (0.9%), where the percentages are of those energies' mean size. ", "method": "Plane-wave PAW DFT in our DFT code. rev-vdW-DF2 made the structures and vibrations, from starts that learned potentials proposed, and r²SCAN+rVV10, optB88-vdW and RPBE are single points on those structures. optB88-vdW is close kin to rev-vdW-DF2, so their agreement shows little. RPBE has no dispersion, so it binds large fragments too weakly, to the slab and to each other. A star marks what is adsorbed. Energies are electronic, with no zero-point energy unless they say so. PET-MAD ran with D3 dispersion. The slab is Mo64, with its lowest 32 atoms held, in a cell of 1.12 nm² by 22.5 Å, with a dipole correction. Its k-mesh is 2×2 shifted for structures and 3×3 for energies, which are extrapolated from a Gaussian smearing of 0.2 eV. Each energy had a search for lower electronic states. rev-vdW-DF2's also tested for a magnet, and the other methods have spin only where it found one. In a bond or a structure the slab's atoms are marked (s) and the layer's (l), and z is from the slab's highest atom under the layer alone. Atoms count as bonded within 1.22 times the sum of their covalent radii plus 0.1 Å, and hollows of different stacking aren't told apart. Wavenumbers are with the slab held still, so by the reduced mass the stretch of a bond to one of its atoms is too low, by up to about half where that atom is much the lighter. The layer is held still too, so the stretch of a heavy atom's bond to one of its light atoms can be several times too low. The layer's copies are spectators, and whatever the equation names is added to them. Every structure has that same count, which stay whole on the slab but are arranged anew, and its energy is taken against the layer alone, as its own search arranged it, which needn't be the lowest way. What is added can squeeze the spectators into the rest of a small cell, which can cost more than on a wide face at this coverage. Only a metal atom that is added, bare or in a complex, may bond to spectators, and not if one of its ligands is their like. Any other bond to one counts as another species, and so as another step. Whether such a layer would form, or last at a process's temperature, isn't tested here.", "the_layer_alone_in_rev-vdW-DF2": {"copies_by_their_bonds": {"F to 2 Mo": 8}}, "known_errors": ["Against 9 binding energies of H, O and small molecules on Ru, Rh and Ir, derived from measurements, the mean absolute error was 0.33 eV (29% of the mean size) in rev-vdW-DF2, 0.49 (43%) in r²SCAN+rVV10, 0.33 (29%) in optB88-vdW and 0.29 (25%) in RPBE. In rev-vdW-DF2, all of them were too strong. RPBE's error is mostly that of NH₃ and two alkanes, which it binds too weakly or not at all. In rev-vdW-DF2, 7 differences between them of over 0.2 eV (0.61 on average) were 25% off, and 100% had the right sign. So rev-vdW-DF2 missed our pass mark (0.2 eV and 25%, with differences under 50% off and 85% right in sign). Trends between faces are barely tested. No measured case had a halogen, a precursor or a large ligand, or was on Mo or a compound.", "That check is of clean faces. Among spectators only two values were checked, water's binding among O on Ru and CO's barrier to burning among O on Rh (with 0.44 of a layer, against the measured 0.5), and the mean absolute error was 0.18 eV (20% of the mean size) in rev-vdW-DF2, 0.33 (37%) in r²SCAN+rVV10, 0.18 (21%) in optB88-vdW and 0.27 (30%) in RPBE. These are too few for a pass.", "A lower arrangement may exist. A fragment that is no step's reactant has seldom had such a start.", "Of 161 random states and tops on covered faces, a search twice as long from another seed found one lower by over 0.1 eV for 29 (18%), by 1.12 eV at most, and only a higher one for 25. It found one for 1 of the 2 that had none.", "In 14 random cases with no spin in the narrower cells, VASP's r²SCAN+rVV10 gave the saddles' heights over their two ends within 0.008 eV of this program's on average (1.0% of their mean size), and 0.04 eV at worst."], "search": "The learned potential PET-MAD relaxed 72 starts, and then 32 changes to the lowest. Some were set aside, as it broke up (1 start). Another learned potential relaxed the lowest again. DFT relaxed 5 of the proposed structures.", "reaction": "CH4(g) + H2O(g) → CHOH* + 2 H2(g)", "its_energy_eV": {"covered": {"rev-vdW-DF2": 1.35, "r²SCAN+rVV10": 1.18, "optB88-vdW": 1.38, "RPBE": 2.46, "range": "1.28 eV, 80% of their mean size (0.20 eV without RPBE)", "signs": "agree"}, "clean": {"rev-vdW-DF2": 0.97, "r²SCAN+rVV10": 1.02, "optB88-vdW": 0.99, "RPBE": 1.75}}, "rise_from_the_clean_face_eV": {"rev-vdW-DF2": 0.39, "r²SCAN+rVV10": 0.16, "optB88-vdW": 0.39, "RPBE": 0.71, "range": "0.55 eV, 133% of their mean size (0.23 eV without RPBE)", "signs": "agree"}, "in_rev-vdW-DF2": {"bonded": "C to 3 Mo; O to 2 Mo", "bonded_on_the_clean_face": "C to 3 Mo; H to 1 Mo; O to 1 Mo", "bonds_to_the_slab_Å": {"C1–Mo(s)": [2.11, 2.19, 2.55], "O3–Mo(s)": [2.21, 2.29]}, "own_bonds_Å": {"C1–H2": 1.1, "C1–O3": 1.58, "O3–H4": 0.98}, "bader_charge_e": -0.76, "bader_charges_e": {"C1": -0.35, "H2": 0.07, "O3": -1.07, "H4": 0.59}, "work_function_eV": {"the_layer_alone": 5.54, "with_it": 4.83}, "wavenumbers_cm-1": "180 232 310 393 458 489 507 619 970 1169 2964 3499", "to_the_nearest_spectators_Å": ["C1–F(l) 2.89", "O3–F(l) 3.03", "O3–F(l) 3.10"], "structure_Å": "C1 0.00 0.00 1.57; H2 0.40 0.02 2.60; O3 -1.57 -0.03 1.76; H4 -1.90 -0.45 2.59; Mo(s) -1.50 -1.20 -0.11; Mo(s) 1.11 -1.21 0.13; Mo(s) 0.44 1.33 -0.01; Mo(s) -2.50 1.25 0.10; F(l) 2.71 -1.00 1.60; F(l) -2.13 2.94 1.50; F(l) -3.61 -2.36 1.61"}, "doubts": ["Some of these results are doubtful; see the notes after them."], "notes_on_the_results": {"doubts": ["In rev-vdW-DF2 1 of 5 starts of CHOH* on the clean face didn't stay as they were. The lowest of those became COH* + H*, 0.67 eV below the given state, which may be short-lived."]}, "run_times": ["a search for a fragment's layers with the learned potential PET-MAD (90 atoms): 5,253 s on 16 vCPUs (AMD EPYC).", "anneals by molecular dynamics, and relaxations with a learned potential, and not DFT (72 atoms): 98 s on one shared H100.", "relaxations with a learned potential, and not DFT, 2 runs (72 to 76 atoms): 1 to 2 s each on one shared H100.", "rev-vdW-DF2 relaxation of a slab in our DFT code, 10 runs (72 to 76 atoms): 40 to 377 s each on 16 vCPUs (AMD EPYC, Intel Xeon).", "rev-vdW-DF2 single point on a slab in our DFT code, with a search for lower electronic states, 3 runs (72 to 76 atoms): 21 to 338 s each on 16 vCPUs (AMD EPYC).", "a search for a fragment's poses with the learned potential PET-MAD (68 atoms): 107 s on 16 vCPUs (AMD EPYC).", "a search for a fragment's poses among spectators with the learned potential PET-MAD (76 atoms): 307 s on 16 vCPUs (Intel Xeon).", "r²SCAN+rVV10 single point on a slab in our DFT code, with a search for lower electronic states, 2 runs (72 to 76 atoms): 111 to 183 s each on 16 vCPUs (AMD EPYC).", "optB88-vdW single point on a slab in our DFT code, with a search for lower electronic states, 2 runs (72 to 76 atoms): 48 to 56 s each on 16 vCPUs (AMD EPYC).", "RPBE single point on a slab in our DFT code, with a search for lower electronic states, 2 runs (72 to 76 atoms): 32 to 102 s each on 16 vCPUs (AMD EPYC, Intel Xeon).", "rev-vdW-DF2 force constants of an adsorbate by finite differences in our DFT code (76 atoms): 2,194 s on 16 vCPUs (Intel Xeon)."]}